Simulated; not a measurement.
{"formula": "CaMnAs2O7", "space_group": "P2_1/c", "property": "band gap", "method": {"name": "HSE06, without phonons or spin–orbit coupling", "program": "dft", "known_error": "In our tests on eight chalcogenides of divalent manganese, HSE06 missed the measured gap by 0.3 eV on average, and was about 1 eV too narrow in the one oxide."}, "notes": ["Whether the gap is direct is judged in the zone of the magnetic cell, which is twice as large as the crystal's primitive cell and folds its bands.", "Excitations within a partly filled d shell can absorb light far below this gap.", "The remaining notes are on the crystal's structure and ground state.", "r²SCAN+U can choose the wrong magnetic order, or give one to a crystal that really has none."], "caution": "The crystal's structure or ground state is in some doubt; see the notes after the results.", "structure": {"cell": {"a": 7.53, "b": 9.101, "c": 9.624, "beta": 112.33}, "sites": [["Ca", "4e", 0.2391, 0.0662, 0.0905], ["Mn", "4e", 0.3042, 0.0591, 0.6865], ["As", "4e", 0.0707, 0.7357, 0.7582], ["As", "4e", 0.4723, 0.7111, 0.0385], ["O", "4e", 0.0473, 0.6235, 0.6151], ["O", "4e", 0.1284, 0.2373, 0.7029], ["O", "4e", 0.1509, 0.5961, 0.2497], ["O", "4e", 0.2434, 0.6513, 0.9192], ["O", "4e", 0.3761, 0.214, 0.551], ["O", "4e", 0.4647, 0.6194, 0.6042], ["O", "4e", 0.4808, 0.0814, 0.33]], "relaxed_in": "r²SCAN+U (U = 1.7 eV on Mn)", "starting_structure": "a calculated one from the Materials Project"}, "values": {"band_gap_eV": 3.6, "gap_type": "direct", "least_direct_gap_eV": 3.6, "sizes_of_the_largest_moments_within_atomic_spheres_μB": {"Mn": 4.15}}, "ground_state": {"method": "r²SCAN+U", "program": "dft", "energy_above_hull_meV_per_atom": 6, "band_gap_eV": 2.55, "magnetic_order": "antiferromagnetic"}, "notes_on_the_results": {"notes": ["The remaining notes are on the crystal's structure and ground state.", "In rougher runs, whose k-points may differ, another magnetic order lies only 1.8 meV per Mn above the one that is given, and has a gap in r²SCAN+U that is about 0.3 eV narrower."]}, "run_times": {"this_property": ["HSE06 single point (88 atoms, 4 k-points, spin-polarised): 97 s on 32 vCPUs (AMD EPYC)."]}}